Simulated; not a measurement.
{"film": "amorphous In–Ga–Zn oxide (In:Ga:Zn = 1:2:1)", "defect": "an oxygen vacancy", "method": "Plane-wave PAW DFT in VASP 6.6.1, with the potentials In_d, Ga_d_GW, Zn, O and H, at 450 eV, in a periodic amorphous cell of about 72 metal atoms, made self-consistent at the one k-point (¼, ¼, ¼). Each run begins with a rough one in PBEsol, which in a charged cell gives a BRMIX warning, as it starts from neutral atoms. Every run is a single point at a structure that r²SCAN relaxed in our DFT code, in a cell that a learned potential had quenched. A defect's structure is a minimum from a search about one site. It needn't be the lowest there, nor its charge the stable one. The cell has one defect for about 100 O, and a uniform background cancels any charge. Its O are matched to the perfect film's by the least movement, which also names any vacant site, and a distance from the defect is from the nearest of that site and its H. r²SCAN and LAK are meta-GGAs, and HSE06 is a screened hybrid. A shift is a core electron's binding energy, as XPS sees it, less its element's mean in the perfect cell. An initial-state shift has no hole, and is that of the depth of r²SCAN's 1s level, for the metals too. A shift with the hole comes from the cost in total energy of taking an electron from one atom's O 1s, In 3d, Ga 2p or Zn 2p shell and out of the cell, while the valence electrons relax, without spin, and the atoms and the other core electrons are held. That cost less the 1s level's depth is set against its mean over eight O, or two atoms of that metal, drawn at random from the perfect cell, and the difference is added to the initial-state shift. A defect's cell is aligned with the perfect one on the levels of the half of the atoms that lie furthest from the defect. The atoms described are any hydroxyl's O, the nearest metal to any H on metal and, where electrons are trapped, the nearby metal or pair of metals whose spheres gain most s electrons in r²SCAN. Beside an H, those must also match the metals that hold the electrons in our DFT code. If that leaves no O or no metal, the most changed one is added, which is that within 4 Å whose 1s level the defect moves most, up or down. In, Ga and Zn count as bonded to O within 2.65, 2.35 and 2.5 Å, and to H within 2.45, 2.2 and 2.25, and H to O within 1.3.", "film's_making": "The film is modelled by 8 cubic, periodic and stoichiometric cells of 171 atoms, with no surface and no hydrogen of their own. A learned potential cooled each from a melt, at 10 K/ps from 1,900 to 700 K, at no pressure. r²SCAN relaxed the cells to zero pressure, though a cube keeps a shear stress of about 1 GPa, and aged them: it put a vacancy (neutral, and +2) or a proton at each O, or a hydride beside each metal atom, relaxed, undid that and relaxed again, and kept any form that was over 0.04 eV lower with no O–O or metal–metal bond. A wider search can still find lower ones. A sputtered or ALD film isn't made so, and its structure may differ.", "known_errors": "An initial-state shift can have the wrong sign beside a defect: in our first 450 or so defects, r²SCAN's hole added 0.4 to 1.0 eV at a hydroxyl, and took 0.3 to 1.0 eV from a metal with trapped electrons, 0.2 ± 0.1 from a hydride's metal and 0.1 ± 0.2 from an O beside a vacancy. Beside a charged defect that was alone, with no free carriers, the shifts would be roughly 0.2 eV higher for each positive charge and lower for each negative one, which can be 100% of them, and that isn't added. The few drawn atoms leave the zero of the shifts with a hole unsure by about 0.04 eV, or 8% of a shift of 0.5 eV. In five defects' cells, a cutoff of 600 eV or four k-points moved r²SCAN's shifts by at most 0.01 eV, or 2% of their mean size. Between gases, such shifts were within about 5% of those of PySCF with all electrons, though each metal had only two or three gases. No larger cell was tried, and no second code has repeated a film.", "lab_check": "Against hydroxyls' measured O 1s shifts in eight crystalline hydroxides and oxyhydroxides, r²SCAN's were 14% (0.16 eV) off on average, mostly too small, which passes our bar of 25%. LAK's and HSE06's were 12% off. In amorphous InGaZnO₄, ZnGa₂O₄ and ZnAl₂O₄, seven separations of O 1s from a metal's line, less the same in that metal's own oxide, were 92% (0.23 eV) off in r²SCAN, which misses that bar, though the sources themselves scatter by 0.1 to 0.3 eV. The shifts of metal–metal bonds in GaSe and InSe had the right sign and were 33% too small, but are too few for a test. No shift at a vacancy or a hydride was checked.", "series": "XPS shifts: oxygen vacancies in amorphous In–Ga–Zn oxide (In:Ga:Zn = 1:2:1)", "cell": {"name": "cell 3, site 118", "atoms_with_no_defect": "In18 Ga36 Zn18 O99", "side_Å": 12.83, "film's_density_g/cm³": 5.66}, "charge": "+2", "metals_about_the_vacant_site_in_the_perfect_film": "InGaZn", "atoms_within_4_Å_of_the_defect_or_described_below,_by_their_numbers_in_this_cell,_xyz_in_Å": "the vacant site: 0.00 0.00 0.00; Zn 62: -1.74 -0.42 1.18; O 87: -2.39 1.10 -0.54; Ga 49: 1.51 0.04 -2.29; O 96: 0.19 0.92 2.62; O 105: -0.58 -1.77 2.16; O 110: 1.86 -1.55 -1.53; In 13: 1.16 2.62 -0.07; O 97: 2.28 1.26 -1.21; O 160: -0.12 0.54 -2.95; O 164: -2.97 -1.55 0.23; Zn 69: 0.64 -3.08 1.38; O 86: -0.25 3.07 -1.60; Ga 32: 0.40 -0.72 3.39; Ga 52: -1.97 2.46 -1.74; O 127: 3.48 -0.34 0.97; Zn 54: -3.38 -0.40 -1.30; O 159: -2.75 0.79 2.27; O 165: -0.13 3.54 1.20; O 140: -0.34 -3.77 -0.28; O 84: 2.49 -2.86 0.79; O 130: 2.58 2.48 1.51; Ga 44: -1.09 -0.79 -3.68", "about_this_form": ["The film doesn't go back once this defect is undone, so its changes include a lasting rearrangement."], "atoms": [{"line": "O 1s of atom 97", "is": "the most changed O within 4 Å", "neighbours_(and_how_many_O_each_metal_has)": "Ga at 1.81 Å (4 O), In at 2.10 Å (5 O), In at 2.19 Å (6 O)", "from_the_defect_Å": 2.87, "in_the_perfect_film": "Ga at 1.86 Å (4 O), In at 2.16 Å (6 O), In at 2.17 Å (6 O)", "moved_from_there_Å": 0.13, "initial-state_shift_in_r²SCAN_eV": 0.1, "of_which_the_change_from_the_perfect_film_eV": 0.49, "shift_with_the_hole_eV": {"r²SCAN": 0.08, "LAK": 0.1, "HSE06": 0.09}}, {"line": "Zn 2p of atom 62", "is": "the most changed metal within 4 Å", "neighbours": "O at 1.91, 1.92, 2.04 and 2.39 Å; nearest metal Zn at 2.97 Å", "from_the_defect_Å": 2.15, "in_the_perfect_film": "O at 1.92, 1.96, 2.00, 2.17 and 2.37 Å; nearest metal Zn at 2.90 Å", "moved_from_there_Å": 0.3, "initial-state_shift_in_r²SCAN_eV": 0.63, "of_which_the_change_from_the_perfect_film_eV": 0.86, "shift_with_the_hole_eV": {"r²SCAN": 0.69, "LAK": 0.72, "HSE06": 0.77}}], "other_atoms_within_4_Å": {"columns": "the atom (and its neighbours), its distance from the defect in Å, its initial-state shift in r²SCAN, and the change in that from the perfect film, in eV", "rows": ["O 87 (InGaZn2) 2.68 0.12 0.32", "Ga 49 (4 O) 2.74 0.08 0.51", "O 96 (InGaZn, was In2GaZn) 2.78 -0.03 -0.34", "O 105 (GaZn3) 2.86 0.90 0.44", "O 110 (In2Ga) 2.86 0.04 0.12", "In 13 (5 O, was 6 O) 2.87 -0.05 0.01", "O 160 (Ga2Zn) 3.00 0.18 0.10", "O 164 (InZn3) 3.36 0.22 0.14", "Zn 69 (4 O) 3.44 0.09 0.09", "O 86 (InGa2) 3.47 0.05 0.11", "Ga 32 (4 O) 3.49 -0.01 -0.11", "Ga 52 (4 O) 3.60 0.12 0.07", "O 127 (InGa2) 3.63 -0.16 -0.23", "Zn 54 (4 O) 3.64 0.47 0.12", "O 159 (In2Zn2) 3.65 0.06 0.00", "O 165 (In2Ga2) 3.75 -0.11 -0.11", "O 140 (In3Zn) 3.80 0.39 0.12", "O 84 (InGa2Zn) 3.87 -0.14 -0.04", "O 130 (InGaZn2) 3.89 0.04 -0.17", "Ga 44 (4 O) 3.91 0.07 0.18"]}, "initial-state_shifts_in_r²SCAN_of_the_cell's_98_O": {"mean_change_from_the_perfect_film_of_the_14_within_4_Å_eV": 0.07, "greatest_eV": {"here": 0.9, "at_the_same_sites_in_the_perfect_film": 0.86}, "number_over_+0.8_eV": {"here": 3, "at_the_same_sites_in_the_perfect_film": 1}}, "rough_addition_to_the_shifts_beside_the_defect_if_it_were_alone,_with_no_background_or_free_carriers,_as_a_point_charge_in_the_film's_calculated_static_permittivity_eV": 0.43, "mean_seconds_for_one_hole_on_16_vCPUs,_with_the_last_two_starting_from_r²SCAN's_orbitals": {"the start in PBEsol": 360, "r²SCAN": 547, "LAK": 654, "HSE06": 3980}, "run_times": ["r²SCAN ground state, with core levels and field gradients, in VASP, 2 runs (170 to 171 atoms): 737 to 829 s each on 16 vCPUs (AMD EPYC, Intel Xeon).", "single points with a core hole in r²SCAN, then LAK, then HSE06, in VASP, 2 runs (170 atoms): 5,173 to 5,915 s each on 16 vCPUs (AMD EPYC).", "LAK ground state, with core levels and field gradients, in VASP (170 atoms): 517 s on 16 vCPUs (Intel Xeon).", "HSE06 ground state, with core levels and field gradients, in VASP (170 atoms): 2,955 s on 16 vCPUs (Intel Xeon)."]}